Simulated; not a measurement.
{"formula": "Ir", "space_group": "Fm-3m", "property": "dilute substitutional solute", "of": {"solute": "In"}, "method": {"name": "r²SCAN supercell, relaxed in a fixed cell and corrected for its strain", "program": "dft", "known_error": "In pure non-magnetic metals, plain r²SCAN missed 22 measured heats of solution by 0.13 eV on average and up to 0.5, 32 changes of volume by 0.6 Å³ and up to 3.8, with transition metals' the worst, and 18 bindings with a vacancy by 0.07 eV and up to 0.2, and all three heats at saturation were 0.3 to 0.7 eV too high."}, "notes": ["One atom of In took the place of one of Ir in a supercell of 48 atoms that repeats every 9.4 Å, and the atoms were relaxed in the fixed cell.", "No site between the atoms was calculated. Each relaxation kept its starting symmetry, so a lower form with less would have been missed. Zero-point motion and the entropy of vibrations are left out.", "The values leave out spin–orbit coupling."], "caution": "The crystal's structure or ground state is in some doubt; see the notes after the results.", "values": {"replaces": "Ir", "heat_of_solution_from_its_element_eV": 0.44, "heat_of_solution_at_saturation_eV": 0.86, "change_of_volume_Å3_per_solute_atom": 4.6, "strongest_binding_with_a_neighbouring_vacancy_eV": 0.19}, "structure": {"cell": {"a": 3.844}, "sites": [["Ir", "4a", 0, 0, 0]], "relaxed_in": "r²SCAN", "starting_structure": "a measured one from the Crystallography Open Database"}, "ground_state": {"method": "r²SCAN", "program": "dft", "energy_above_hull_meV_per_atom": 0, "magnetic_order": "none"}, "notes_on_the_results": {"notes": ["Its heat of solution is 0.44 eV, counted from tetragonal In (space group I4/mmm). At saturation the heat is 0.86 eV, with a chemical potential, counted from the element at 0 K, of −0.42 eV for In, in equilibrium with solid IrIn₂ from Alexandria. That heat depends on how stable solid IrIn₂ really is, for which only a predicted structure was used. The higher that is, the less dissolves.", "Relaxing moves the nearest atoms: 12 Ir by 0.04 Å outwards on average. By the cell's stress and the host's bulk modulus, each atom of In would swell the crystal by 4.6 Å³, or 32% of a mean atom's volume. For the fixed cell's strain, 0.02 eV has been taken off its energy there. No moment was put on the solute.", "Its binding energy with a vacancy of Ir at 2.72 Å is 0.19 eV, so they attract. There the In moves 0.18 Å towards the empty site. That is counted from the solute and the vacancy in cells of their own, with every cell corrected for its strain.", "The remaining notes are on the crystal's structure and ground state.", "Learned potentials relaxed some other structures of this formula and put them higher, and DFT didn't calculate them, so one may still be lower."]}, "run_times": {"this_property": ["Choice of a supercell: 4 s on 16 vCPUs (AMD EPYC).", "r²SCAN single point, 3 runs (1 atom, 10,368 k-points): 27 to 28 s each on 4 vCPUs (AMD EPYC), summing to 82 s.", "r²SCAN single point, 6 runs: from 49 s (48 atoms, 3×3×3 k-mesh, spin-polarised) to 4.0 min (47 atoms, 6×6×6 k-mesh) on 16 vCPUs (AMD EPYC), summing to 13 min.", "r²SCAN relaxation in a fixed cell, 6 runs (3×3×3 k-mesh): from 30 s to 82 s (both of those: 47 atoms, 5 steps) on 16 vCPUs (AMD EPYC), summing to 4.6 min.", "Together these used 4.9 vCPU-hours.", "Its runs, timed or not, include those on the perfect crystal, but not any shared ones behind its elements' energies and its competing phases."]}}